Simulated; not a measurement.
{"formula": "Ta4Co3", "space_group": "P6/mmm", "property": "magnetic ground state among collinear orders", "method": {"name": "r²SCAN", "program": "dft", "known_error": "On metals of V to Ni other than oxides and halides in our tests, it told rightly whether a magnet has a net moment or is an antiferromagnet in 82 of 96, made strong magnets' net moments 14% too large on average, and gave moments to 13 of 22 that have no magnetic order. Its competing phases and elements may have used any of our builds. Put on one zero, their energies agreed within 0.13 meV per atom in nine of ten, but about one magnetic run in fifty ended in another state."}, "notes": ["The moments are spins alone, and a site's is that within a sphere whose radius is about 0.4 of its atom's shortest bond.", "A label such as Ta2 counts that element's sites, in the structure's order.", "The values with spin–orbit coupling rest on a further run, with no atom moved and the spins started along c. All the others leave it out.", "r²SCAN puts the magnetic metals Cr, Fe and Co too low in energy beside many of their compounds, so one that has been made can seem unstable, most of all where that element is among its competing phases.", "Plain r²SCAN's moments in the antiferromagnetic metals that we tested were about right where the measured ones are large, but 1 to 2 μB too high where those are about 2 μB or less. Plain r²SCAN also gives moments, small or large, to many metals that have no magnetic order."], "caution": "Some of these results are doubtful; see the notes after them.", "structure": {"cell": {"a": 4.843, "c": 5.028}, "sites": [["Ta", "2c", "1/3", "2/3", 0], ["Ta", "2e", 0, 0, 0.2506], ["Co", "3g", 0.5, 0, 0.5]], "relaxed_in": "r²SCAN", "starting_structure": "a calculated one from the Alexandria database"}, "values": {"magnetic_order": "antiferromagnetic", "kind_of_order_is_decided_in_this_method": true, "net_moment_μB_per_formula_unit": 0.0, "site_moments_μB": {"Ta2": [0.04, -0.04], "Co": [1.2, -1.2]}, "with_spin_orbit": {"sizes_of_spin_moments_μB": {"Co": 1.2}}, "without_it_on_the_same_k_points": {"sizes_of_spin_moments_μB": {"Co": 1.21}}, "list_of_orders": [{"order": "the ground state's order (spins opposed in none of the Co–Co pairs at 2.42 Å and all at 5.02 Å)", "energy_meV_per_magnetic_atom": -7.3}, {"order": "parallel spins", "energy_meV_per_magnetic_atom": 0}, {"order": "spins opposed in 1/3 of the Co–Co pairs at 2.42 Å and all at 5.02 Å", "energy_meV_per_magnetic_atom": 5.7}, {"order": "spins opposed in 1/3 of the Co–Co pairs at 2.42 Å and none at 5.02 Å", "energy_meV_per_magnetic_atom": 9.2}]}, "ground_state": {"method": "r²SCAN", "program": "dft", "energy_above_hull_meV_per_atom": 100}, "notes_on_the_results": {"notes": ["By their coarse meshes of k-points, the list's energies can be several meV off.", "Spins are parallel out to 4.84 Å, and opposed in all of the Co–Co pairs at 5.03 Å and in all at 5.58 Å. The spins form alternating (001) layers, 5.0 Å apart.", "This is the lowest state found from nine collinear starts. The list's distances and energies, per Co, are from rougher runs with fewer k-points, on the structure relaxed from parallel spins. With the two compared states relaxed and with the full k-points, this state lies 9.0 meV per Co below parallel spins. The list leaves out further states, from +19.8 up."]}}